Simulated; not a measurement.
{"material": "amorphous B₆₇Si₂₄N₉ at 2.292 g/cm³", "nominal_atomic_percent": {"B": 67.0, "N": 9.0, "Si": 24.0}, "how_its_cells_were_made": "Learned potentials (NEPs) cooled 6 melts of about 100 atoms (starting temperature 2700 to 3300 K) at 5.9 to 27 K/ps, at the stated density. Of several coolings of each, the amorphous one of lowest energy was annealed by the learned potential PET-MAD. The amorphous ones were 6 from NEP89. VASP, in r²SCAN+rVV10 without spin, then relaxed each glass's atoms at 0 K. Springs hindered gas molecules from forming while it was hot, and where there is Si they also hinder any O from bonding to C or H. The density is an input. So fast a quench leaves far more dangling bonds than a real film has, and the composition may really crystallise or unmix.", "cell": "Number 1 of 6. One cell's values scatter about the glass's.", "atoms_in_the_cell": {"B": 67, "N": 9, "Si": 24}, "structure": {"method": "A learned potential's quench, last relaxed in r²SCAN+rVV10 by our DFT code.", "cubic_cell_side_angstrom": 10.337, "positions_angstrom": {"B": [[8.82, 2.18, 8.57], [1.31, 5.49, 1.82], [5.94, 8.41, 0.38], [7.63, 4.8, 3.7], [3.99, 0.31, 3.39], [10.21, 1.48, 5.99], [7.53, 0.03, 6.86], [10.06, 3.45, 8.22], [6.66, 7.88, 9.19], [4.96, 5.17, 0.42], [5.11, 9.99, 4.63], [3.2, 8.08, 1.55], [4.56, 2.84, 8.7], [1.43, 1.56, 7.01], [2.84, 7.54, 10.01], [10.09, 4.89, 1.59], [3.54, 5.84, 10.31], [0.28, 0.28, 7.4], [1.23, 0.13, 2.22], [1.71, 7.81, 8.69], [5.85, 0.4, 7.51], [3.82, 3.14, 7.24], [4.64, 0.15, 6.25], [9.11, 5.35, 3.02], [8.08, 2.51, 1.68], [5.13, 7.71, 1.83], [1.2, 1.1, 8.81], [3.06, 2.29, 1.52], [4.04, 2.08, 3.06], [2.42, 4.48, 2.82], [4.08, 0.82, 1.69], [4.07, 6.18, 1.73], [2.85, 1.48, 4.23], [4.3, 8.47, 0.17], [9.78, 0.7, 8.9], [6.23, 0.75, 5.63], [7.33, 9.2, 9.97], [5.53, 1.36, 8.93], [4.16, 8.74, 5.67], [2.26, 10.24, 3.7], [7.54, 8.6, 6.66], [8.22, 3.89, 5.97], [8.62, 4.16, 1.78], [1.18, 1.3, 3.64], [0.49, 3.04, 6.65], [10.06, 9.62, 2.03], [6.13, 7.89, 7.52], [0.03, 7.37, 8.6], [9.1, 2.73, 6.89], [2.39, 6.62, 1.09], [8.35, 5.54, 6.79], [0.53, 5.38, 3.37], [2.94, 9.8, 2.11], [8.93, 0.95, 7.23], [1.34, 2.82, 8.29], [4.8, 6.88, 5.42], [4.57, 7.61, 6.99], [9.29, 7.05, 2.38], [6.84, 9.32, 8.11], [0.03, 2.3, 9.44], [9.82, 5.78, 6.19], [8.46, 6.06, 1.27], [2.36, 0.73, 0.89], [4.65, 9.26, 7.51], [2.35, 2.75, 3.08], [1.34, 1.88, 1.93], [2.89, 3.4, 8.63]], "N": [[7.71, 1.67, 2.93], [6.4, 5.38, 3.24], [10.23, 1.21, 4.48], [7.54, 3.77, 4.76], [4.49, 5.46, 5.37], [3.67, 5.23, 2.83], [5.16, 2.95, 3.61], [2.22, 0.43, 9.72], [10.14, 8.12, 2.53]], "Si": [[10.1, 2.73, 1.04], [7.1, 6.0, 8.22], [3.23, 1.56, 6.14], [9.19, 9.81, 0.13], [7.31, 9.49, 4.81], [8.95, 0.49, 3.45], [6.66, 2.27, 4.23], [3.1, 9.48, 8.98], [1.33, 7.34, 3.03], [3.17, 4.86, 6.42], [5.3, 0.23, 0.2], [6.02, 4.23, 9.33], [2.22, 8.65, 4.93], [3.64, 3.64, 0.14], [5.47, 8.09, 3.89], [7.31, 2.36, 9.94], [8.72, 7.19, 9.86], [9.77, 5.41, 8.31], [3.18, 6.57, 8.05], [4.94, 4.65, 3.84], [1.0, 8.78, 7.02], [6.39, 5.99, 1.59], [0.95, 4.7, 5.4], [9.23, 7.61, 6.77]]}}, "density": {"method": "It's an input.", "g_per_cm3": 2.29}, "pressure": {"method": "The static pressure at that density, in r²SCAN+rVV10 by our DFT code.", "known_error": "It was within 1.5 GPa of VASP's in 19 films. It depends on the quench, and isn't a prediction of a deposited film's stress.", "gpa": -7.3}, "thermal_conductivity": {"method": "Calculated by the harmonic theory of Allen and Feldman, in r²SCAN+rVV10 without spin, by our plane-wave PAW DFT code. That relaxed the cell's atoms again at its volume, to 0.003 eV/Å, and found its force constants by perturbation theory, at 500 eV and the k-point (¼, ¼, ¼). They were interpolated to 4×4×4 wavevectors. The long-ranged forces of the Born charges are left out in this cell, where the filled and empty levels at that k-point, which may be a defect's, lie within 0.5 eV, and the levels there are smeared by 0.05 eV. A mode's diffusivity sums its couplings to the others by the heat flux, and we gave that sum's delta function a Gaussian's standard deviation of 1.7 meV, which is four spacings of the lower half of the modes. The modes have Bose–Einstein statistics, and the structure is frozen at every temperature. Anharmonicity, the long free paths of sound waves, any electrons' heat and a film's interfaces are left out.", "known_error": "It failed its check, and can read far too low. For 17 films of silicon nitride, silicon and carbon at room temperature, it gave a median 0.7 of the measured value, and 0.4 to 1.0 for eight in ten. It told them apart no better than one constant does. Hydrogenated silicon came out at a third of the measured value, and a bulk diamond-like carbon at under a tenth. Three carbon films read 0.8 to 1.5 at room temperature, and 0.4 to 0.9 at 100 K.", "cautions": ["Some of these results are doubtful; see the notes after them."], "at_300_k_w_per_m_k": 0.982, "along_x_y_and_z_at_300_k_w_per_m_k": [1.01, 0.944, 0.99], "by_temperature_w_per_m_k": {"100 K": 0.414, "150 K": 0.634, "200 K": 0.793, "250 K": 0.904, "300 K": 0.982, "400 K": 1.08, "500 K": 1.13, "600 K": 1.16}, "notes_on_the_results": {"cautions": ["In this cell, halving or doubling the Gaussian changes the value at 100 K by 19%."]}}, "run_times": ["r²SCAN+rVV10 relaxation, perturbation theory and Allen–Feldman sums in our DFT code (100 atoms): 381 s on 16 vCPUs (AMD EPYC)."]}